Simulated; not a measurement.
{"formula": "Cu2O", "space_group": "Pn-3m", "property": "a dopant's or impurity's charge states, levels and formation energy", "of": {"defect": "Ru on Cu's site"}, "series": ["Guests on Cu's site in Cu2O (Pn-3m)", "Ru on Cu's site in different crystals"], "results": {"r²SCAN": {"method": {"name": "r²SCAN supercell at one k-point, searched from several starting structures in PBEsol, corrected for its size, and set against HSE06's band edges, with the energies of the states that are stable or nearly so from a larger supercell of 120 atoms", "program": "VASP 6.6.1 for the supercells and the alignment of the band edges, and our DFT code for the host's permittivities, gap in HSE06 and competing phases, with our own scripts for the search, the relaxations and the size correction", "known_error": "As it's run here, against 33 measured levels of 4d and 5d metals on a site (21 in Si or Ge), this method was 0.18 eV off on average, or 14% of the gap (35% at worst), and mostly too high, where guessing mid-gap is 26% off. Any that it didn't find in the gap (5) count as at its edge. That passed our mark. The tests of the method as it's run here weren't blind: the calculation, and our rules for which values count, were refined after results on those cases had been seen, though nothing was fitted to them. Formation energies were checked only for 8 interstitial 3d metals in Si, and were 0.43 eV (16%) from measured ones on average, and mostly too low.", "formation_energies": "They are VASP's, all lowered by 0.05 eV, which is our DFT code's difference from it on single points at a charge of 0, each with its own elements. That is because VASP's PAW files here are lighter."}, "values": {"host_band_gap_in_HSE06_eV": 2.03, "stable_charges": [1, 0, -1], "transition_levels": [{"charges": "+1/0", "above_valence_band_eV": 1.0, "below_conduction_band_eV": 1.03}, {"charges": "0/-1", "above_valence_band_eV": 1.74, "below_conduction_band_eV": 0.29}], "formation_energy_with_fermi_level_at_valence_band_top_eV": {"+2": 1.89, "+1": 1.35, "0": 2.35, "-1": 4.09}, "formation_energy_with_fermi_level_in_mid_gap_eV": 2.35, "growth_for_these_energies": {"favours_the_defect": "most", "chemical_potentials_from_elements_at_0_K_eV": {"Ru": -0.45, "Cu": 0.0}, "in_equilibrium_with": ["the phases into which the crystal would decompose, in its place", "elemental Cu", "solid CuO from the Materials Project", "solid RuO₂ from the Materials Project"]}, "unpaired_electrons": {"+1": 2, "0": 3, "-1": 2}, "capture_of_a_carrier": {"charge_before": 1, "captures": "electron", "zero_phonon_line_eV": 1.04, "relaxation_energy_eV": 0.06, "mean_phonon_energy_meV": null, "huang_rhys_factor": null, "classical_barrier_to_nonradiative_capture_eV": null, "emission_peak_if_radiative_eV": 0.97, "emission_width_at_300_K_eV": 0.13}}, "bader_charges": {"method": "Bader's partition of r²SCAN's density in our DFT code, on VASP's structures and spins, in units of e. They are usually much smaller than formal charges.", "by_the_cell's_charge": {"+1": {"guest": 0.58, "atom_that_it_replaces": 0.57, "nearest_neighbours": [{"element": "O", "count": 2, "mean_charge": -1.12, "in_the_perfect_crystal": -1.15}]}, "0": {"guest": 0.43, "atom_that_it_replaces": 0.57, "nearest_neighbours": [{"element": "O", "count": 2, "mean_charge": -1.13, "in_the_perfect_crystal": -1.15}]}, "−1": {"guest": 0.29, "atom_that_it_replaces": 0.57, "nearest_neighbours": [{"element": "O", "count": 2, "mean_charge": -1.15, "in_the_perfect_crystal": -1.15}]}}}, "second_code": {"method": "Our DFT code repeated the stable states in r²SCAN as single points on VASP's structures and spins, with its own PAW files and its own energies of the elements. It then searched each for a lower electronic state, with the spin free and the atoms held. The structures, the band edges, any change in a larger supercell and any hydrogen-like estimate are taken from the first calculation, so those aren't checked.", "levels_above_valence_band": {"(+1/0)": {"VASP_eV": 1.0, "dft_eV": 1.02, "difference_as_percent_of_the_gap": 1.2}, "(0/−1)": {"VASP_eV": 1.74, "dft_eV": 1.73, "difference_as_percent_of_the_gap": -0.4}}, "formation_energy_from_the_elements_in_mid_gap": {"VASP_eV": 1.95, "dft_eV": 1.9, "difference_as_percent": -2.6}, "search_by_charge": {"+1": "It found no state more than 0.05 eV lower.", "0": "It found no state more than 0.05 eV lower.", "−1": "It found no state more than 0.05 eV lower."}}}, "HSE06": {"method": {"name": "HSE06 supercell at one k-point, with the atoms relaxed from where r²SCAN left them after a search in PBEsol, and corrected for its size, with r²SCAN's changes of energy in a larger supercell of 120 atoms", "program": "Our DFT code, after the semilocal runs in VASP 6.6.1, with our own scripts for the search, the relaxations and the size correction", "known_error": "As it's run here, against 33 measured levels of 4d and 5d metals on a site (21 in Si or Ge), this method was 0.12 eV off on average, or 10% of the gap (32% at worst), and mostly too high, where guessing mid-gap is 26% off. Any that it didn't find in the gap (6) count as at its edge. That passed our mark. The tests of the method as it's run here weren't blind: the calculation, and our rules for which values count, were refined after results on those cases had been seen, though nothing was fitted to them."}, "values": {"host_band_gap_eV": 2.03, "stable_charges": [1, 0, -1], "transition_levels": [{"charges": "+1/0", "above_valence_band_eV": 0.65, "below_conduction_band_eV": 1.39}, {"charges": "0/-1", "above_valence_band_eV": 1.69, "below_conduction_band_eV": 0.34}], "capture_of_a_carrier": {"charge_before": 1, "captures": "electron", "zero_phonon_line_eV": 1.39, "relaxation_energy_eV": 0.09, "mean_phonon_energy_meV": null, "huang_rhys_factor": null, "classical_barrier_to_nonradiative_capture_eV": null, "emission_peak_if_radiative_eV": 1.3, "emission_width_at_300_K_eV": 0.16}}}, "DD-RSH-CAM": {"method": {"name": "DD-RSH-CAM supercell at one k-point, with the atoms relaxed from where r²SCAN left them after a search in PBEsol, and corrected for its size, with r²SCAN's changes of energy in a larger supercell of 120 atoms", "program": "Our DFT code, after the semilocal runs in VASP 6.6.1, with our own scripts for the search, the relaxations and the size correction", "known_error": "As it's run here, against 31 measured levels of 4d and 5d metals on a site (21 in Si or Ge), this method was 0.17 eV off on average, or 13% of the gap (32% at worst), and mostly too high, where guessing mid-gap is 25% off. Any that it didn't find in the gap (6) count as at its edge. That passed our mark. It gave no value for 2 more. The tests of the method as it's run here weren't blind: the calculation, and our rules for which values count, were refined after results on those cases had been seen, though nothing was fitted to them."}, "values": {"host_band_gap_eV": 2.34, "stable_charges": null, "transition_levels": [{"charges": "+1/0", "above_valence_band_eV": null, "below_conduction_band_eV": null}]}}}, "agreement": "The functionals r²SCAN and HSE06 agree that this defect can turn positive (a donor level) or negative (an acceptor level), and that it is stable at a charge of +1, 0 and −1. A level counts here however deep it is, and needn't dope the crystal. The defect has no settled list of charges in DD-RSH-CAM. Of the levels that can be compared, (+1/0) differs most: r²SCAN and HSE06 put it 49% and 32% of the way up their gaps, and differ by 17% of the gap. Levels that aren't settled in DD-RSH-CAM are left out of this comparison, and may differ more. These results aren't independent: the hybrids start from r²SCAN's structures and spins, or from each other's, and try no other charge, and r²SCAN takes HSE06's band edges. At a charge of +3 their spins differ, with a net moment of 0 μB in r²SCAN, 0 μB in HSE06 and 2 μB in DD-RSH-CAM. At a charge of +1 their spins differ, with a net moment of 2 μB in r²SCAN, 2 μB in HSE06 and 4 μB in DD-RSH-CAM.", "formation_energy_from_the_elements_in_mid_gap": {"about": "The guest comes from its element at 0 K, and any atom that it replaces returns to its own, so no compound limits their chemical potentials. The Fermi level is in the middle of HSE06's gap, and each method has its own lowest charge there. The elements have r²SCAN's structures and magnetic orders in each method, but for weak moments and moves worth under 0.05 eV, and any change that r²SCAN found in a larger supercell is added in each. Unless it's noted otherwise, the r²SCAN and rev-vdW-DF2 values are VASP's, shifted by our DFT code's difference from it on single points in r²SCAN. The HSE06 value comes from the same code and supercells as its levels, with no dispersion forces. The rev-vdW-DF2 value comes from single points in VASP on r²SCAN's structures and spins, at each charge within 0.5 eV of the lowest in r²SCAN. HSE06's and rev-vdW-DF2's formation energies haven't been checked against measurements. HSE06's value rests on elemental Ru, and a hybrid is poorly suited to a metal with partly filled d bands.", "r²SCAN": {"program": "VASP, shifted towards our DFT code", "charge": 0, "energy_eV": 1.9}, "HSE06": {"program": "our DFT code", "charge": 0, "energy_eV": 1.79, "by_charge_with_fermi_level_at_valence_band_top_eV": {"+1": 1.14, "0": 1.79, "−1": 3.48}}, "rev-vdW-DF2": {"program": "VASP, shifted towards our DFT code", "charge": 0, "energy_eV": 2.37}, "agreement": {"on_the_sign": "they agree", "spread_eV": 0.58, "spread_as_percent_of_the_mean_size": 29}}, "explaining_quantities": {"about": "These are for the first supercell, and the charges that came out stable, except those whose energy is only an estimate. Each functional relaxes from the last one's structure, and stops once it's predicted to gain under 8 meV more (16 in r²SCAN, after its first step), so distances may be a few hundredths of an Å off its own minimum, or still the last one's. One k-point can split bonds that should be equal, by as much as 6% for a soft centre in a narrow gap, and so a splitting of that size doesn't show a real distortion. A guest's move off its site may be false too. Orbitals are Kohn–Sham ones at the supercell's one k-point, which misses the band edges, and count from that functional's own valence-band top with no correction for the cell's charge, so they aren't transition levels. The nearest atoms needn't all be bonded.", "host_band_edges_on_r²SCAN's_structure_with_the_mean_potentials_aligned": {"r²SCAN": {"valence_band_top_eV": 0.0, "conduction_band_bottom_eV": 0.79}, "HSE06": {"valence_band_top_eV": -0.82, "conduction_band_bottom_eV": 1.21}}, "host_static_permittivity_in_r²SCAN_principal_values": [9.2, 9.2, 9.2], "r²SCAN": {"moments_and_shares": "within VASP's atomic spheres", "nearest_atoms_of_the_replaced_atom_Å": {"O": [1.84, 1.84]}, "by_charge": {"+1": {"nearest_atoms_Å": {"O": [1.97, 1.97]}, "guest_off_its_site_Å": 0.0, "largest_move_of_a_host_atom_Å": 0.2, "the_cell's_moment_μB": 2, "moment_on_the_guest_μB": 1.61, "highest_filled_orbital": {"eV": -0.08, "percent_on_the_guest": 27}, "lowest_empty_orbital": {"eV": 0.4, "percent_on_the_guest": 24}}, "0": {"nearest_atoms_Å": {"O": [1.99, 1.99]}, "guest_off_its_site_Å": 0.0, "largest_move_of_a_host_atom_Å": 0.18, "the_cell's_moment_μB": 3, "moment_on_the_guest_μB": 1.95, "highest_filled_orbital": {"eV": 0.39, "percent_on_the_guest": 23}, "lowest_empty_orbital": {"eV": 0.83, "percent_on_the_guest": 21}}, "-1": {"nearest_atoms_Å": {"O": [1.99, 2.0]}, "guest_off_its_site_Å": 0.03, "largest_move_of_a_host_atom_Å": 0.18, "the_cell's_moment_μB": 2, "moment_on_the_guest_μB": 1.75, "highest_filled_orbital": {"eV": 0.79, "percent_on_the_guest": 20}, "lowest_empty_orbital": {"eV": 1.27, "percent_on_the_guest": 4}}}}, "HSE06": {"moments_and_shares": "Hirshfeld's and Voronoi's, in our DFT code", "nearest_atoms_of_the_replaced_atom_Å": {"O": [1.84, 1.84]}, "by_charge": {"+1": {"nearest_atoms_Å": {"O": [1.94, 1.94]}, "guest_off_its_site_Å": 0.0, "largest_move_of_a_host_atom_Å": 0.16, "the_cell's_moment_μB": 2, "moment_on_the_guest_μB": 1.63, "highest_filled_orbital": {"eV": -0.12, "percent_on_the_guest": 14}, "lowest_empty_orbital": {"eV": 1.2, "percent_on_the_guest": 29}}, "0": {"nearest_atoms_Å": {"O": [1.97, 1.97]}, "guest_off_its_site_Å": 0.0, "largest_move_of_a_host_atom_Å": 0.13, "the_cell's_moment_μB": 3, "moment_on_the_guest_μB": 2.04, "highest_filled_orbital": {"eV": 0.58, "percent_on_the_guest": 29}, "lowest_empty_orbital": {"eV": 1.93, "percent_on_the_guest": 26}}, "-1": {"nearest_atoms_Å": {"O": [1.97, 1.97]}, "guest_off_its_site_Å": 0.02, "largest_move_of_a_host_atom_Å": 0.15, "the_cell's_moment_μB": 2, "moment_on_the_guest_μB": 1.76, "highest_filled_orbital": {"eV": 1.28, "percent_on_the_guest": 26}, "lowest_empty_orbital": {"eV": 2.53, "percent_on_the_guest": 2}}}}, "DD-RSH-CAM": {"moments_and_shares": "Hirshfeld's and Voronoi's, in our DFT code", "nearest_atoms_of_the_replaced_atom_Å": {"O": [1.84, 1.84]}, "by_charge": {"+3": {"is_settled": false, "nearest_atoms_Å": {"O": [1.93, 1.95]}, "guest_off_its_site_Å": 0.01, "largest_move_of_a_host_atom_Å": 0.16, "the_cell's_moment_μB": 2, "moment_on_the_guest_μB": 2.16, "highest_filled_orbital": {"eV": 1.32, "percent_on_the_guest": 3}, "lowest_empty_orbital": {"eV": 2.68, "percent_on_the_guest": 25}}, "+1": {"is_settled": false, "nearest_atoms_Å": {"O": [1.95, 1.95]}, "guest_off_its_site_Å": 0.0, "largest_move_of_a_host_atom_Å": 0.18, "the_cell's_moment_μB": 4, "moment_on_the_guest_μB": 2.43, "highest_filled_orbital": {"eV": 0.92, "percent_on_the_guest": 2}, "lowest_empty_orbital": {"eV": 2.48, "percent_on_the_guest": 36}}, "0": {"is_settled": false, "nearest_atoms_Å": {"O": [1.97, 1.97]}, "guest_off_its_site_Å": 0.0, "largest_move_of_a_host_atom_Å": 0.13, "the_cell's_moment_μB": 3, "moment_on_the_guest_μB": 2.01, "highest_filled_orbital": {"eV": 1.22, "percent_on_the_guest": 32}, "lowest_empty_orbital": {"eV": 3.13, "percent_on_the_guest": 25}}}}}, "structure": {"host": {"relaxed_in": "r²SCAN", "relaxed_by": "our DFT code", "origin_choice": 2, "cell": {"a": 4.247}, "sites": [["Cu", "4b", 0, 0, 0], ["O", "2a", 0.25, 0.25, 0.25]], "starting_structure": "a measured one from the Crystallography Open Database"}, "defect_in_r²SCAN": {"supercell_vectors_Å": [[0.0, -4.247, -8.493], [-8.493, 0.0, 4.247], [-4.247, 8.493, 0.0]], "the_16_nearest_atoms_from_the_guest_by_charge_Å": {"+1": [["O", 1.18, 1.11, 1.12], ["O", -1.17, -1.12, -1.12], ["Cu", 2.0, -1.97, 0.01], ["Cu", -2.0, 1.97, -0.01], ["Cu", 1.99, 0.0, -1.99], ["Cu", 0.01, 1.98, -2.01], ["Cu", -2.0, -0.01, 1.99], ["Cu", -0.01, -1.98, 2.01], ["Cu", 0.0, 2.13, 2.1], ["Cu", 0.0, -2.13, -2.1], ["Cu", 2.17, 2.13, -0.04], ["Cu", -2.17, -2.14, 0.04], ["Cu", -2.19, 0.01, -2.16], ["Cu", 2.19, -0.02, 2.16], ["O", -1.01, 3.15, -1.01], ["O", 1.01, -3.15, 1.02]], "0": [["O", 1.18, 1.13, 1.14], ["O", -1.18, -1.13, -1.14], ["Cu", 2.01, -1.98, 0.01], ["Cu", -2.01, 1.98, -0.01], ["Cu", 2.01, -0.01, -2.01], ["Cu", -2.01, 0.01, 2.01], ["Cu", -0.01, -2.0, 2.04], ["Cu", 0.01, 2.0, -2.05], ["Cu", -0.04, 2.11, 2.09], ["Cu", 0.04, -2.11, -2.09], ["Cu", 2.14, 2.11, -0.08], ["Cu", -2.14, -2.11, 0.08], ["Cu", -2.16, 0.05, -2.14], ["Cu", 2.16, -0.05, 2.14], ["O", 1.02, -3.16, 1.04], ["O", -1.02, 3.16, -1.04]], "-1": [["O", 1.18, 1.14, 1.13], ["O", -1.18, -1.14, -1.14], ["Cu", -2.04, 1.99, -0.01], ["Cu", 2.02, -2.02, -0.01], ["Cu", 2.02, 0.0, -2.06], ["Cu", -2.04, -0.02, 2.04], ["Cu", -0.13, 2.04, 2.05], ["Cu", -0.02, 2.02, -2.11], ["Cu", -0.02, -2.04, 2.08], ["Cu", 0.09, -2.07, -2.08], ["Cu", 2.09, 2.06, -0.17], ["Cu", 2.11, -0.13, 2.08], ["Cu", -2.11, -2.08, 0.14], ["Cu", -2.14, 0.1, -2.1], ["O", 1.05, -3.19, 1.08], ["O", -1.09, 3.17, -1.12]]}}}, "notes": {"on all the methods": ["Charges from +3 to −1 were calculated, in a supercell of 54 atoms whose images lie 9.5 Å apart. There, at one mean-value k-point, away from Γ, VASP relaxed 33 defect structures with PBEsol, and then, with r²SCAN, the best at each charge that the defect held. A relaxation stops, often at its first step in the second functional, once it is predicted to gain under 4 meV more in the first or 8 meV in the second (16 after its first step), and that gain is counted. One that runs out of steps may have up to 50 meV left. The size correction (after Kumagai and Oba) uses a static permittivity of 9.2. Of the structures in PBEsol, 12 began from random distortions, at charges of +1, 0 and −1. Where PBEsol left other forms near the best there, the lowest few were relaxed in r²SCAN too. That stage found no clearly lower state that is counted. Since the first supercell's size can decide between close structures, one more of them, at a charge of −1, was relaxed in r²SCAN in a larger one too. No clearly lower state came of that.", "Only the nearest neighbours are listed, so longer bonds may be left out.", "Every value leaves out spin–orbit coupling, which in r²SCAN narrows the host's gap by 0.09 eV (11%).", "The host was relaxed with its symmetry kept. On a coarser k-mesh that both codes took, VASP's gap with the supercell's PAW files differs from our DFT code's in HSE06 by +0.007 eV (+0.4%), and in DD-RSH-CAM by +0.018 eV (+0.8%).", "DD-RSH-CAM's share of exact exchange comes from the electronic permittivity in r²SCAN, and wasn't made self-consistent. Fitted to the screening in the random-phase approximation on r²SCAN's bands, its inverse range is 1.37 Å⁻¹.", "The search can still miss a lower structure. In 91 settled defects of a random sample, twelve further random starting structures at each charge that they held lowered the least energy at some Fermi level by over 0.1 eV in 11, in r²SCAN's first supercell. The median of those falls was 0.4 eV (17% of the gap), and the largest 1.9 eV. Counting unstable charges too, 27 of 424 states fell by over 0.1 eV. This record's values include no such further random structures.", "To scale any error here, 0.1 eV is 4.9% of this crystal's gap in HSE06. The tests and other runs of ours that the methods' notes cite mostly used earlier builds of the programs."], "on r²SCAN": ["Aligned by the mean electrostatic potential, HSE06's valence-band top lies 0.82 eV below r²SCAN's, and its conduction-band bottom 0.42 eV above r²SCAN's, whose gap is 0.79 eV with the supercell's settings. Unless it is said below, a deep level stays put while those edges move, so its depth changes by that edge's shift.", "With r²SCAN, VASP also relaxed the states that are stable or nearly so in a larger supercell, of 120 atoms whose images lie 12.7 Å apart, and corrected them likewise. That changed their energies by +0.07 eV at +1, +0.04 eV at 0 and −0.08 eV at −1. The results include those changes, while the structures and the relaxation that follows a capture are the first cell's. Any other charge takes the change of the nearest one that was repeated. Counting from the valence-band top, the first cell alone gave (+1/0) at 1.03 eV; (0/−1) at 1.86 eV. A still larger cell might move (0/−1) by up to as much again, either way.", "At a charge of +1, with two unpaired electrons and 77% of the atoms' spin on one Ru, it has 2 O at 1.97 Å, where Cu had 2 O at 1.84 Å. At a charge of 0, with three unpaired electrons and 65% of the atoms' spin on one Ru, it has 2 O at 1.99 Å, where Cu had 2 O at 1.84 Å. At a charge of −1, with two unpaired electrons and 81% of the atoms' spin on one Ru, it has 2 O at 1.99 Å, where Cu had 2 O at 1.84 Å.", "These energies put the crystal 34 meV per atom above its competing phases of other formulas, so it is taken as level with them, which narrows the chemical potentials' range or fixes them.", "At a charge of +1 the defect can capture an electron from the conduction-band bottom, which frees 1.04 eV. The atoms then move, by 1.5 amu^½ Å in mass-weighted distance, and give 0.06 eV to phonons, so the emission peaks at 0.97 eV. Of that relaxation, 0.02 eV is the correction for the cell's size, mostly for the ions' polarisation beyond it. The motion and its forces are only those within the cell. They relax too little within the cell for the phonons' energy to be told from noise, but by a classical estimate the band is 0.13 eV wide at half its height at 300 K. As it came, that energy is 41 meV, for a Huang–Rhys factor of 1.5, which is only for information. The two states' parabolas cross 3.8 eV up, which is the classical barrier to capture without light. Any error in HSE06's gap passes into these energies. This isn't the light of a transition within Ru's own d or f shells, which wasn't calculated. With so little relaxation the barrier can't be told from noise either. In our tests of an earlier version of this method in GaN, emission peaks were 0.15 to 0.9 eV too low, or 4 to 26% of its gap.", "Where Ru has a partly filled d or f shell, its levels are less sure, since r²SCAN misplaces such a shell.", "No formation energy is given at a charge of +3, where the spin that lay lowest in PBEsol had some of its charge in a band, so that the one that was kept may be an excited state.", "O₂ is taken as no richer than at 1000 K and 1 bar, and all else is at 0 K.", "At a charge of +2, where it isn't stable, the last carriers may be the band's own, which only so small a cell holds near the defect. The level (0/−1) lies inside r²SCAN's own conduction band, and would leave the gap if it moved with that edge to HSE06's.", "The chemical potentials rest on energies at 0 K in r²SCAN, by our DFT code, of the elements, the host and any competing phases, each relaxed within its symmetry and searched for lower magnetic states in small cells. Those phases were picked from lists of known and predicted crystals by earlier calculations and learned potentials' estimates, so one may have been missed. Unmeasured cells that seem to be only the host with a little of the guest weren't counted."], "on HSE06": ["Our DFT code then relaxed the perfect cell and seven of the defect's structures in HSE06, on the same lattice. The perfect cell's atoms moved by up to 0.01 Å, which gained 0.01 eV, and the defect's structures were given the same moves beforehand. The valence-band top is the perfect cell's highest level, moved by HSE06's step from its k-point to the true top, and the gap of 2.0 eV is HSE06's by our DFT code.", "At each structure's end our DFT code searched for a lower electronic state, with the net spin free. The atoms were held in that search, so it can miss a state that is lower only once they have moved. At a charge of +3 it found a state 0.96 eV lower, with a net moment of 4.0 μB, which isn't counted, since a carrier is in a band or a wide orbital there, which gains too much by exchange with itself in so small a cell.", "With r²SCAN, VASP also relaxed the states that are stable or nearly so in a larger supercell, of 120 atoms whose images lie 12.7 Å apart, and corrected them likewise. That changed their energies by +0.07 eV at +1, +0.04 eV at 0 and −0.08 eV at −1. HSE06 wasn't run in that cell, and its energies at those charges are given the same changes. A still larger cell might move a level by up to as much again, either way. Any other charge takes the change of the nearest one that was repeated.", "As the Fermi level rises through the gap, the defect's charge goes from +1 to 0, then −1. (+1/0) lies 0.65 eV above the valence-band top and 1.39 eV below the conduction-band bottom. (0/−1) lies 1.69 eV above the valence-band top and 0.34 eV below the conduction-band bottom.", "Counting from the valence-band top, the study from r²SCAN's energies, in the same gap, has (+1/0) at 1.00 eV; (0/−1) at 1.74 eV.", "At a charge of +1, with two unpaired electrons and 76% of the atoms' spin on one Ru, it has 2 O at 1.94 Å, where Cu had 2 O at 1.84 Å. At a charge of 0, with three unpaired electrons and 66% of the atoms' spin on one Ru, it has 2 O at 1.97 Å, where Cu had 2 O at 1.84 Å. At a charge of −1, with two unpaired electrons and 80% of the atoms' spin on one Ru, it has 2 O at 1.97 Å, where Cu had 2 O at 1.84 Å.", "The defect's own relaxation in HSE06 gained 0.06 eV at +3, 0.06 eV at +2, 0.06 eV at +1, 0.07 eV at 0 and 0.08 eV at −1.", "At a charge of +1 the defect can capture an electron from the conduction-band bottom, which frees 1.39 eV. The atoms then move, by 1.3 amu^½ Å in mass-weighted distance, and give 0.09 eV to phonons, so the emission peaks at 1.30 eV. Of that relaxation, 0.02 eV is the correction for the cell's size, mostly for the ions' polarisation beyond it. The motion and its forces are only those within the cell. They relax too little within the cell for the phonons' energy to be told from noise, but by a classical estimate the band is 0.16 eV wide at half its height at 300 K. As it came, that energy is 58 meV, for a Huang–Rhys factor of 1.5, which is only for information. The two states' parabolas cross 4.7 eV up, which is the classical barrier to capture without light. Any error in HSE06's gap passes into these energies. This isn't the light of a transition within Ru's own d or f shells, which wasn't calculated. With so little relaxation the barrier can't be told from noise either. This hybrid's light, as it's calculated here, wasn't checked against measurement.", "Where Ru has a partly filled d or f shell, its levels are less sure, since its starting structures and spins come from semilocal functionals, and a hybrid too can misplace such a shell."], "on DD-RSH-CAM": ["Our DFT code then relaxed the perfect cell and seven of the defect's structures in DD-RSH-CAM, on the same lattice. The perfect cell's atoms moved by up to 0.01 Å, which gained 0.01 eV, and the defect's structures were given the same moves beforehand. The valence-band top is the perfect cell's highest level, moved by DD-RSH-CAM's step from its k-point to the true top, and the gap of 2.3 eV is DD-RSH-CAM's by our DFT code. DD-RSH-CAM's share of exact exchange falls from 100% at short range to 12% at long range, which is the inverse of the crystal's electronic permittivity, and is half way between at 0.3 Å. In our tests DD-RSH-CAM gives Cu₂O its measured gap, but makes those of CuCl, CuBr and CuI 0.5 to 0.8 eV too wide.", "A charge of +3 isn't counted, since its last carriers may belong to the host, and stay near the defect only in so small a cell. But it may be a real state of the defect.", "At each structure's end our DFT code searched for a lower electronic state, with the net spin held, since that search didn't finish in the perfect cell. The atoms were held in that search, so it can miss a state that is lower only once they have moved. For the states that count it found none more than 0.03 eV lower.", "With r²SCAN, VASP also relaxed the states that are stable or nearly so in a larger supercell, of 120 atoms whose images lie 12.7 Å apart, and corrected them likewise. That changed their energies by +0.07 eV at +1, +0.04 eV at 0 and −0.08 eV at −1. DD-RSH-CAM wasn't run in that cell, and its energies at those charges are given the same changes. A still larger cell might move a level by up to as much again, either way. Any other charge takes the change of the nearest one that was repeated.", "As the Fermi level rises through the gap, the defect's charge seems to go from +3 to +1, then 0. (+3/+1) isn't settled, and came out 1.29 eV above the valence-band top and 1.05 eV below the conduction-band bottom. It takes more than one electron at once, but there the charge +2 lies 0.08 eV higher, so near that a negative U isn't shown. (+1/0) isn't settled, and came out 1.68 eV above the valence-band top and 0.66 eV below the conduction-band bottom. No negative state was found to be stable in the gap (though the crossing (0/−1) lies only 0.23 eV inside the conduction band).", "Counting from the valence-band top, the study from r²SCAN's energies, in HSE06's gap of 2.0 eV, has (+1/0) at 1.00 eV; (0/−1) at 1.74 eV. That puts (+1/0) 1.04 eV and (0/−1) 0.29 eV below HSE06's conduction-band bottom.", "At a charge of +1, with four unpaired electrons, it has 2 O at 1.95 Å, where Cu had 2 O at 1.84 Å. At a charge of 0, with three unpaired electrons, it has 2 O at 1.97 Å, where Cu had 2 O at 1.84 Å. At a charge of +3, with two unpaired electrons, it has 2 O at 1.94 Å, where Cu had 2 O at 1.84 Å.", "The defect's own relaxation in DD-RSH-CAM gained 0.13 eV at +3, 0.07 eV at +2, 0.10 eV at +1, 0.13 eV at 0 and 0.14 eV at −1.", "The following capture's numbers are only for information, and aren't settled, since one of its two states isn't counted as stable. At a charge of +1 the defect can capture a hole from the valence-band top, which frees 1.21 eV. The atoms then move, by 1.5 amu^½ Å in mass-weighted distance, and give 0.04 eV to phonons, so the emission peaks at 1.17 eV. Of that relaxation, 0.02 eV is the correction for the cell's size, mostly for the ions' polarisation beyond it. The motion and its forces are only those within the cell. They relax too little within the cell for the phonons' energy to be told from noise, but by a classical estimate the band is 0.11 eV wide at half its height at 300 K. As it came, that energy is 89 meV, for a Huang–Rhys factor of 0.4, which is only for information. The two states' parabolas cross 8.6 eV up, which is the classical barrier to capture without light. Any error in DD-RSH-CAM's gap passes into these energies. This capture is at the level (+2/+1), 1.21 eV above the valence-band top and 1.13 eV below the conduction-band bottom. That isn't among the levels above, since the state at a charge of +2 misses being stable by 0.08 eV where it comes nearest. In that state, with three unpaired electrons, it has 2 O at 1.94 Å, where Cu had 2 O at 1.84 Å.", "Where Ru has a partly filled d or f shell, its levels are less sure, since its starting structures and spins come from semilocal functionals, and a hybrid too can misplace such a shell. ", "No charge more positive than +3 was calculated, though it may reach one, so a level may be missing, and the formation energy too high."]}, "run_times": ["HSE06 single point, with a search for lower states, in our DFT code, 2 runs (54 atoms): 329 to 586 s each on 8 vCPUs (AMD EPYC).", "HSE06 relaxation, with a search for lower states, in our DFT code, 8 runs (54 atoms): 165 to 7,023 s each on 8 vCPUs (AMD EPYC, Intel Xeon).", "HSE06 band edges of the host in our DFT code (6 atoms): 7 s on 16 vCPUs (AMD EPYC).", "DD-RSH-CAM single point, with a search for lower states, in our DFT code, 2 runs (54 atoms): 1,636 to 2,139 s each on 8 vCPUs (AMD EPYC).", "DD-RSH-CAM relaxation, with a search for lower states, in our DFT code, 8 runs (54 atoms): 234 to 6,477 s each on 8 vCPUs (AMD EPYC, Intel Xeon).", "DD-RSH-CAM band edges of the host in our DFT code (6 atoms): 8 s on 16 vCPUs (AMD EPYC).", "HSE06 single point of a reference in our DFT code, 2 runs (1 to 2 atoms): 38 to 45 s each on 8 vCPUs (AMD EPYC).", "r²SCAN single point, with a search for lower states, in our DFT code, 4 runs (54 atoms): 63 to 127 s each on 8 vCPUs (AMD EPYC, Intel Xeon).", "r²SCAN single point of a reference in our DFT code, 2 runs (1 to 2 atoms): 4 to 10 s each on 8 vCPUs (AMD EPYC)."]}